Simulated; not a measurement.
{"material": "amorphous La₀.₆Y₀.₄O₁.₅ on GaN", "family": "amorphous insulators on GaN and silicon carbide", "design": {"channel": "GaN", "host": "La", "guest": "Y", "share": 0.4, "nitrogen": 0}, "what": "one periodic stack of amorphous La₀.₆Y₀.₄O₁.₅ and GaN(0001), with two interfaces", "formula": "Ga120La24Y16H18N120O69", "method": "Quenched from the melt with the learned potential PET-MAD, and partly relaxed in r²SCAN with the channel's inner planes held. The barriers use this stack's line-up, HSE06 edges for the channel, and dielectric-dependent PBE0 edges for the vibrating glass. The channel is two mirrored halves, whose backs are capped with hydrogen and face each other across a gap.", "check_against_measurements": {"summary": "Barriers for holes were compared with 18 photoemission values from three groups, mostly of simple oxides on GaN. A change of insulator within one group's values was 0.63 eV off, against 1.03 eV for predicting no change, but among the metal oxides alone it was hardly better than predicting no change. Barriers for electrons failed the same check (1.6 eV off, no better than no change), and oxynitrides, the interface's own dipole and the other properties are unchecked.", "properties": {"barrier for holes": {"bar": "missed, with an error in a change of 0.63 eV, where 0.5 was allowed and predicting no change gives 1.03", "least_change_taken_as_resolved": "0.65 eV"}}, "failed": {"barrier for electrons": "an error in a change of 1.63 eV, against a bar of 0.50 and 1.60 for predicting no change"}}, "known_limit": "Against 12 measured cases on GaN and SiC, ten of this method's conduction edges were within about 0.8 eV, as often high as low. MgO's was about 3 eV too low, and that of an oxide of Al and Ti 1.5 eV too high. So a change in the barrier for electrons between insulators was no better than predicting none.", "caveats": ["By our own rule, a cell is partly crystallised if its cations' strongest Bragg peak is over half a perfect crystal's. Glassy ones have 0.15 to 0.4 of it, and some lie between.", "The hybrid's gaps of these glasses can miss those of real films by about 2 eV either way. Silica's is 9.9 eV against a measured 8.9 (Afanas'ev and Stesmans, 2000), and MgO's barriers on GaN are 2.3 eV for holes and 0.1 for electrons, against a measured 1.2 and 2.8 (Supardan and colleagues, 2019)."], "against_photoemission": "This very pair wasn't compared. In the check's La₂O₃ on GaN, the barrier for holes is 0.97 eV below one group's measured value. This design may miss by another amount.", "quench_ps": 13.8, "partly_crystallised": false, "strongest_bragg_peak_of_the_cations": 0.309, "barriers_ev": {"electrons": 2.06, "holes": 0.085}, "r2scan_gap_at_one_k_point_ev": 1.799, "largest_force_left_ev_angstrom": 0.382, "structure_from_learned_potential": {"lattice_angstrom": [[9.567, 5.524, 0.0], [-9.567, 5.524, 0.0], [0.0, 0.0, 49.397]], "sites_fractional": [["Ga", 0.0047, 0.503, 0.5703], ["Ga", 0.166, 0.8404, 0.5706], ["Ga", 0.9992, 0.0004, 0.5672], ["Ga", 0.1732, 0.3288, 0.5728], ["Ga", 0.332, 0.6724, 0.5681], ["Ga", 0.3414, 0.1699, 0.5654], ["Ga", 0.5022, 0.5049, 0.5678], ["Ga", 0.6692, 0.8339, 0.5692], ["Ga", 0.4985, 0.997, 0.5609], ["Ga", 0.6699, 0.3362, 0.5691], ["Ga", 0.8346, 0.6632, 0.5693], ["Ga", 0.8367, 0.1677, 0.5611], ["N", 0.1649, 0.6715, 0.5558], ["N", 0.3332, 0.9976, 0.5538], ["N", 0.1699, 0.1668, 0.555], ["N", 0.3303, 0.5012, 0.5566], ["N", 0.5037, 0.8331, 0.5542], ["N", 0.5071, 0.3399, 0.5543], ["N", 0.6706, 0.6693, 0.5552], ["N", 0.8321, 0.9996, 0.5541], ["N", 0.6673, 0.1668, 0.5553], ["N", 0.8377, 0.4979, 0.5554], ["N", 0.9988, 0.8328, 0.5553], ["N", 0.0064, 0.3349, 0.5572], ["Ga", 0.1661, 0.6679, 0.5162], ["Ga", 0.3306, 0.9987, 0.5143], ["Ga", 0.1666, 0.1674, 0.5156], ["Ga", 0.3325, 0.4995, 0.5164], ["Ga", 0.5005, 0.831, 0.5145], ["Ga", 0.5014, 0.3351, 0.5152], ["Ga", 0.6677, 0.6666, 0.5158], ["Ga", 0.833, 0.9977, 0.5144], ["Ga", 0.6667, 0.1685, 0.514], ["Ga", 0.8345, 0.5006, 0.516], ["Ga", 0.9998, 0.8324, 0.5159], ["Ga", 0.0042, 0.3367, 0.5157], ["N", 0.0, 0.5, 0.5025], ["N", 0.1667, 0.8333, 0.5025], ["N", 0.0, 0.0, 0.5025], ["N", 0.1667, 0.3333, 0.5025], ["N", 0.3333, 0.6667, 0.5025], ["N", 0.3333, 0.1667, 0.5025], ["N", 0.5, 0.5, 0.5025], ["N", 0.6667, 0.8333, 0.5025], ["N", 0.5, 0.0, 0.5025], ["N", 0.6667, 0.3333, 0.5025], ["N", 0.8333, 0.6667, 0.5025], ["N", 0.8333, 0.1667, 0.5025], ["Ga", 0.0, 0.5, 0.4628], ["Ga", 0.1667, 0.8333, 0.4628], ["Ga", 0.0, 0.0, 0.4628], ["Ga", 0.1667, 0.3333, 0.4628], ["Ga", 0.3333, 0.6667, 0.4628], ["Ga", 0.3333, 0.1667, 0.4628], ["Ga", 0.5, 0.5, 0.4628], ["Ga", 0.6667, 0.8333, 0.4628], ["Ga", 0.5, 0.0, 0.4628], ["Ga", 0.6667, 0.3333, 0.4628], ["Ga", 0.8333, 0.6667, 0.4628], ["Ga", 0.8333, 0.1667, 0.4628], ["N", 0.1667, 0.6667, 0.4499], ["N", 0.3333, 1.0, 0.4499], ["N", 0.1667, 0.1667, 0.4499], ["N", 0.3333, 0.5, 0.4499], ["N", 0.5, 0.8333, 0.4499], ["N", 0.5, 0.3333, 0.4499], ["N", 0.6667, 0.6667, 0.4499], ["N", 0.8333, 1.0, 0.4499], ["N", 0.6667, 0.1667, 0.4499], ["N", 0.8333, 0.5, 0.4499], ["N", 0.0, 0.8333, 0.4499], ["N", 1.0, 0.3333, 0.4499], ["Ga", 0.1667, 0.6667, 0.4103], ["Ga", 0.3333, 1.0, 0.4103], ["Ga", 0.1667, 0.1667, 0.4103], ["Ga", 0.3333, 0.5, 0.4103], ["Ga", 0.5, 0.8333, 0.4103], ["Ga", 0.5, 0.3333, 0.4103], ["Ga", 0.6667, 0.6667, 0.4103], ["Ga", 0.8333, 1.0, 0.4103], ["Ga", 0.6667, 0.1667, 0.4103], ["Ga", 0.8333, 0.5, 0.4103], ["Ga", 0.0, 0.8333, 0.4103], ["Ga", 1.0, 0.3333, 0.4103], ["N", 0.0, 0.5, 0.3973], ["N", 0.1667, 0.8333, 0.3973], ["N", 0.0, 0.0, 0.3973], ["N", 0.1667, 0.3333, 0.3973], ["N", 0.3333, 0.6667, 0.3973], ["N", 0.3333, 0.1667, 0.3973], ["N", 0.5, 0.5, 0.3973], ["N", 0.6667, 0.8333, 0.3973], ["N", 0.5, 0.0, 0.3973], ["N", 0.6667, 0.3333, 0.3973], ["N", 0.8333, 0.6667, 0.3973], ["N", 0.8333, 0.1667, 0.3973], ["Ga", 0.0, 0.5, 0.3577], ["Ga", 0.1667, 0.8333, 0.3577], ["Ga", 0.0, 0.0, 0.3577], ["Ga", 0.1667, 0.3333, 0.3577], ["Ga", 0.3333, 0.6667, 0.3577], ["Ga", 0.3333, 0.1667, 0.3577], ["Ga", 0.5, 0.5, 0.3577], ["Ga", 0.6667, 0.8333, 0.3577], ["Ga", 0.5, 0.0, 0.3577], ["Ga", 0.6667, 0.3333, 0.3577], ["Ga", 0.8333, 0.6667, 0.3577], ["Ga", 0.8333, 0.1667, 0.3577], ["N", 0.1667, 0.6667, 0.3447], ["N", 0.3333, 1.0, 0.3447], ["N", 0.1667, 0.1667, 0.3447], ["N", 0.3333, 0.5, 0.3447], ["N", 0.5, 0.8333, 0.3447], ["N", 0.5, 0.3333, 0.3447], ["N", 0.6667, 0.6667, 0.3447], ["N", 0.8333, 1.0, 0.3447], ["N", 0.6667, 0.1667, 0.3447], ["N", 0.8333, 0.5, 0.3447], ["N", 0.0, 0.8333, 0.3447], ["N", 1.0, 0.3333, 0.3447], ["H", 0.3333, 1.0, 0.3241], ["H", 0.1667, 0.1667, 0.3241], ["H", 0.3333, 0.5, 0.3241], ["H", 0.5, 0.8333, 0.3241], ["H", 0.6667, 0.6667, 0.3241], ["H", 0.6667, 0.1667, 0.3241], ["H", 0.8333, 0.5, 0.3241], ["H", 0.0, 0.8333, 0.3241], ["H", 1.0, 0.3333, 0.3241], ["Ga", 0.9999, 0.4949, 0.9994], ["Ga", 0.1661, 0.8283, 0.9992], ["Ga", 0.991, 0.9946, 0.9998], ["Ga", 0.1734, 0.332, 0.0004], ["Ga", 0.326, 0.6575, 0.0009], ["Ga", 0.3309, 0.1639, 0.9996], ["Ga", 0.5064, 0.5027, 0.9981], ["Ga", 0.6615, 0.8282, 0.0083], ["Ga", 0.4961, 0.9949, 0.9989], ["Ga", 0.6682, 0.336, 0.9994], ["Ga", 0.8373, 0.6663, 0.9964], ["Ga", 0.831, 0.1679, 0.0095], ["N", 0.1618, 0.6612, 0.0136], ["N", 0.3328, 0.997, 0.0129], ["N", 0.1613, 0.1595, 0.0128], ["N", 0.3382, 0.4977, 0.0135], ["N", 0.495, 0.8292, 0.0132], ["N", 0.5, 0.3334, 0.0121], ["N", 0.673, 0.6673, 0.013], ["N", 0.828, 0.998, 0.0147], ["N", 0.6618, 0.1645, 0.0131], ["N", 0.8343, 0.5006, 0.0124], ["N", 0.999, 0.832, 0.0119], ["N", 0.0034, 0.3299, 0.014], ["Ga", 0.1656, 0.6664, 0.0526], ["Ga", 0.3323, 0.9995, 0.0522], ["Ga", 0.1665, 0.1657, 0.0523], ["Ga", 0.3347, 0.4998, 0.0526], ["Ga", 0.497, 0.833, 0.0535], ["Ga", 0.4995, 0.3334, 0.0519], ["Ga", 0.6677, 0.6634, 0.0531], ["Ga", 0.8349, 0.9994, 0.0549], ["Ga", 0.6629, 0.1667, 0.0535], ["Ga", 0.8339, 0.5008, 0.0519], ["Ga", 0.9999, 0.8322, 0.0517], ["Ga", 0.0037, 0.3364, 0.0538], ["N", 0.0, 0.5, 0.0655], ["N", 0.1667, 0.8333, 0.0655], ["N", 0.0, 0.0, 0.0655], ["N", 0.1667, 0.3333, 0.0655], ["N", 0.3333, 0.6667, 0.0655], ["N", 0.3333, 0.1667, 0.0655], ["N", 0.5, 0.5, 0.0655], ["N", 0.6667, 0.8333, 0.0655], ["N", 0.5, 0.0, 0.0655], ["N", 0.6667, 0.3333, 0.0655], ["N", 0.8333, 0.6667, 0.0655], ["N", 0.8333, 0.1667, 0.0655], ["Ga", 0.0, 0.5, 0.1052], ["Ga", 0.1667, 0.8333, 0.1052], ["Ga", 0.0, 0.0, 0.1052], ["Ga", 0.1667, 0.3333, 0.1052], ["Ga", 0.3333, 0.6667, 0.1052], ["Ga", 0.3333, 0.1667, 0.1052], ["Ga", 0.5, 0.5, 0.1052], ["Ga", 0.6667, 0.8333, 0.1052], ["Ga", 0.5, 0.0, 0.1052], ["Ga", 0.6667, 0.3333, 0.1052], ["Ga", 0.8333, 0.6667, 0.1052], ["Ga", 0.8333, 0.1667, 0.1052], ["N", 0.1667, 0.6667, 0.1181], ["N", 0.3333, 1.0, 0.1181], ["N", 0.1667, 0.1667, 0.1181], ["N", 0.3333, 0.5, 0.1181], ["N", 0.5, 0.8333, 0.1181], ["N", 0.5, 0.3333, 0.1181], ["N", 0.6667, 0.6667, 0.1181], ["N", 0.8333, 1.0, 0.1181], ["N", 0.6667, 0.1667, 0.1181], ["N", 0.8333, 0.5, 0.1181], ["N", 0.0, 0.8333, 0.1181], ["N", 1.0, 0.3333, 0.1181], ["Ga", 0.1667, 0.6667, 0.1577], ["Ga", 0.3333, 1.0, 0.1577], ["Ga", 0.1667, 0.1667, 0.1577], ["Ga", 0.3333, 0.5, 0.1577], ["Ga", 0.5, 0.8333, 0.1577], ["Ga", 0.5, 0.3333, 0.1577], ["Ga", 0.6667, 0.6667, 0.1577], ["Ga", 0.8333, 1.0, 0.1577], ["Ga", 0.6667, 0.1667, 0.1577], ["Ga", 0.8333, 0.5, 0.1577], ["Ga", 0.0, 0.8333, 0.1577], ["Ga", 1.0, 0.3333, 0.1577], ["N", 0.0, 0.5, 0.1707], ["N", 0.1667, 0.8333, 0.1707], ["N", 0.0, 0.0, 0.1707], ["N", 0.1667, 0.3333, 0.1707], ["N", 0.3333, 0.6667, 0.1707], ["N", 0.3333, 0.1667, 0.1707], ["N", 0.5, 0.5, 0.1707], ["N", 0.6667, 0.8333, 0.1707], ["N", 0.5, 0.0, 0.1707], ["N", 0.6667, 0.3333, 0.1707], ["N", 0.8333, 0.6667, 0.1707], ["N", 0.8333, 0.1667, 0.1707], ["Ga", 0.0, 0.5, 0.2103], ["Ga", 0.1667, 0.8333, 0.2103], ["Ga", 0.0, 0.0, 0.2103], ["Ga", 0.1667, 0.3333, 0.2103], ["Ga", 0.3333, 0.6667, 0.2103], ["Ga", 0.3333, 0.1667, 0.2103], ["Ga", 0.5, 0.5, 0.2103], ["Ga", 0.6667, 0.8333, 0.2103], ["Ga", 0.5, 0.0, 0.2103], ["Ga", 0.6667, 0.3333, 0.2103], ["Ga", 0.8333, 0.6667, 0.2103], ["Ga", 0.8333, 0.1667, 0.2103], ["N", 0.1667, 0.6667, 0.2233], ["N", 0.3333, 1.0, 0.2233], ["N", 0.1667, 0.1667, 0.2233], ["N", 0.3333, 0.5, 0.2233], ["N", 0.5, 0.8333, 0.2233], ["N", 0.5, 0.3333, 0.2233], ["N", 0.6667, 0.6667, 0.2233], ["N", 0.8333, 1.0, 0.2233], ["N", 0.6667, 0.1667, 0.2233], ["N", 0.8333, 0.5, 0.2233], ["N", 0.0, 0.8333, 0.2233], ["N", 1.0, 0.3333, 0.2233], ["H", 0.3333, 1.0, 0.2439], ["H", 0.1667, 0.1667, 0.2439], ["H", 0.3333, 0.5, 0.2439], ["H", 0.5, 0.8333, 0.2439], ["H", 0.6667, 0.6667, 0.2439], ["H", 0.6667, 0.1667, 0.2439], ["H", 0.8333, 0.5, 0.2439], ["H", 0.0, 0.8333, 0.2439], ["H", 1.0, 0.3333, 0.2439], ["O", 0.3273, 0.157, 0.9626], ["Y", 0.1837, 0.0855, 0.6246], ["O", 0.9748, 0.4409, 0.964], ["O", 0.0596, 0.0232, 0.7251], ["O", 0.5567, 0.6684, 0.7885], ["O", 0.4123, 0.2283, 0.8504], ["O", 0.1827, 0.3314, 0.9635], ["La", 0.8604, 0.4721, 0.8202], ["La", 0.7344, 0.2748, 0.7546], ["O", 0.1294, 0.8435, 0.7662], ["Y", 0.959, 0.0263, 0.8807], ["Y", 0.3565, 0.0105, 0.7547], ["La", 0.872, 0.1491, 0.8114], ["O", 0.9347, 0.9828, 0.9638], ["O", 0.7899, 0.0093, 0.9105], ["O", 0.0983, 0.1557, 0.9123], ["O", 0.9475, 0.3799, 0.733], ["O", 0.3436, 0.7229, 0.6038], ["O", 0.2256, 0.4708, 0.7504], ["O", 0.678, 0.328, 0.6059], ["O", 0.8373, 0.1115, 0.7631], ["La", 0.3131, 0.5693, 0.7077], ["O", 0.6002, 0.2239, 0.9016], ["Y", 0.9418, 0.8408, 0.749], ["O", 0.4981, 0.986, 0.9619], ["O", 0.5381, 0.5459, 0.9621], ["O", 0.3506, 0.0427, 0.7111], ["Y", 0.3259, 0.8001, 0.9373], ["La", 0.4786, 0.6686, 0.6312], ["O", 0.22, 0.6744, 0.8991], ["La", 0.7035, 0.6255, 0.6965], ["O", 0.2657, 0.7029, 0.7953], ["Y", 0.1683, 0.6985, 0.6296], ["O", 0.0022, 0.965, 0.8432], ["O", 0.0233, 0.389, 0.8028], ["O", 0.7092, 0.3992, 0.7145], ["O", 0.9216, 0.1926, 0.8606], ["La", 0.8545, 0.4807, 0.9348], ["Y", 0.5054, 0.3425, 0.626], ["La", 0.4423, 0.8991, 0.8133], ["La", 0.7529, 0.7496, 0.8244], ["O", 0.8355, 0.645, 0.6062], ["O", 0.1798, 0.3005, 0.6094], ["O", 0.3456, 0.2228, 0.6565], ["O", 0.9301, 0.7046, 0.7141], ["O", 0.9165, 0.3264, 0.9118], ["O", 0.8389, 0.6669, 0.9592], ["Y", 0.4075, 0.0657, 0.8742], ["Y", 0.4942, 0.2555, 0.808], ["O", 0.4802, 0.4769, 0.7167], ["O", 0.5073, 0.2442, 0.7598], ["La", 0.7355, 0.7854, 0.9322], ["O", 0.3385, 0.4677, 0.8975], ["O", 0.654, 0.4483, 0.6599], ["O", 0.2605, 0.5873, 0.6567], ["La", 0.4581, 0.74, 0.8786], ["Y", 0.499, 0.1588, 0.9409], ["La", 0.5765, 0.5046, 0.7621], ["Y", 0.3574, 0.5076, 0.9404], ["O", 0.3227, 0.5448, 0.8468], ["O", 0.4993, 0.5091, 0.605], ["O", 0.9144, 0.3756, 0.6627], ["O", 0.3046, 0.6406, 0.9648], ["Y", 0.9389, 0.5068, 0.6986], ["O", 0.1625, 0.6534, 0.7157], ["O", 0.8288, 0.5061, 0.7732], ["La", 0.112, 0.4329, 0.8772], ["O", 0.9432, 0.8384, 0.9052], ["O", 0.3186, 0.9864, 0.9146], ["O", 0.6508, 0.7387, 0.6643], ["O", 0.983, 0.0046, 0.6037], ["O", 0.5075, 0.9454, 0.7648], ["La", 0.4713, 0.4509, 0.8606], ["O", 0.0238, 0.5078, 0.608], ["O", 0.3713, 0.1644, 0.6012], ["O", 0.3948, 0.3719, 0.7946], ["La", 0.0931, 0.3492, 0.6496], ["O", 0.6936, 0.229, 0.8082], ["Y", 0.7423, 0.1499, 0.8868], ["O", 0.9051, 0.8931, 0.7896], ["La", 0.0514, 0.2389, 0.7347], ["O", 0.1679, 0.8711, 0.6076], ["O", 0.6519, 0.4886, 0.8265], ["O", 0.7105, 0.7456, 0.7394], ["La", 0.126, 0.9824, 0.9383], ["O", 0.9612, 0.7107, 0.8281], ["La", 0.0626, 0.7457, 0.8722], ["Y", 0.111, 0.9131, 0.811], ["O", 0.1693, 0.821, 0.9623], ["O", 0.2527, 0.8909, 0.8483], ["La", 0.8463, 0.8224, 0.6322], ["O", 0.1535, 0.3543, 0.6949], ["O", 0.6383, 0.6976, 0.8693], ["O", 0.3421, 0.0361, 0.8], ["O", 0.5041, 0.7431, 0.924], ["La", 0.125, 0.8956, 0.6925], ["La", 0.2869, 0.504, 0.7986], ["La", 0.4751, 0.2737, 0.6974], ["O", 0.9634, 0.5124, 0.8656], ["La", 0.0877, 0.6022, 0.7607], ["O", 0.6684, 0.8357, 0.6059], ["La", 0.9705, 0.2067, 0.9425], ["Y", 0.8372, 0.4781, 0.6338], ["O", 0.002, 0.6681, 0.6596], ["Y", 0.6672, 0.8811, 0.7676], ["O", 0.5468, 0.9838, 0.8657], ["O", 0.676, 0.9271, 0.8129], ["O", 0.6755, 0.3288, 0.9623], ["O", 0.0443, 0.9682, 0.6584]]}, "structure_after_r2scan": {"lattice_angstrom": [[9.567, 5.524, 0.0], [-9.567, 5.524, 0.0], [0.0, 0.0, 49.397]], "sites_fractional": [["Ga", 0.0042, 0.5035, 0.5704], ["Ga", 0.1652, 0.8404, 0.5703], ["Ga", 0.9995, 0.0003, 0.5672], ["Ga", 0.1725, 0.3292, 0.5728], ["Ga", 0.3315, 0.6732, 0.5683], ["Ga", 0.3412, 0.1699, 0.5656], ["Ga", 0.5014, 0.5057, 0.5679], ["Ga", 0.6699, 0.8341, 0.5689], ["Ga", 0.4976, 0.996, 0.562], ["Ga", 0.6699, 0.3366, 0.5692], ["Ga", 0.8339, 0.6631, 0.5689], ["Ga", 0.8363, 0.167, 0.5619], ["N", 0.1644, 0.6717, 0.5556], ["N", 0.3335, 0.9979, 0.5538], ["N", 0.1701, 0.1674, 0.5549], ["N", 0.3297, 0.502, 0.5564], ["N", 0.5038, 0.8334, 0.5541], ["N", 0.5069, 0.3405, 0.5544], ["N", 0.6698, 0.6689, 0.5549], ["N", 0.8327, 0.0003, 0.5539], ["N", 0.6667, 0.1662, 0.5553], ["N", 0.8374, 0.4976, 0.5552], ["N", 0.9984, 0.8329, 0.5549], ["N", 0.0055, 0.3349, 0.5571], ["Ga", 0.1659, 0.6678, 0.5164], ["Ga", 0.3309, 0.9987, 0.5146], ["Ga", 0.1667, 0.1675, 0.5159], ["Ga", 0.3323, 0.4997, 0.5166], ["Ga", 0.5005, 0.8314, 0.5148], ["Ga", 0.5015, 0.3354, 0.5155], ["Ga", 0.6675, 0.6665, 0.5159], ["Ga", 0.8331, 0.9979, 0.5147], ["Ga", 0.6665, 0.1682, 0.5145], ["Ga", 0.8346, 0.5005, 0.5162], ["Ga", 0.9997, 0.8325, 0.516], ["Ga", 0.0041, 0.3367, 0.5161], ["N", 0.0, 0.5, 0.5025], ["N", 0.1667, 0.8333, 0.5025], ["N", 0.0, 0.0, 0.5025], ["N", 0.1667, 0.3333, 0.5025], ["N", 0.3333, 0.6667, 0.5025], ["N", 0.3333, 0.1667, 0.5025], ["N", 0.5, 0.5, 0.5025], ["N", 0.6667, 0.8333, 0.5025], ["N", 0.5, 0.0, 0.5025], ["N", 0.6667, 0.3333, 0.5025], ["N", 0.8333, 0.6667, 0.5025], ["N", 0.8333, 0.1667, 0.5025], ["Ga", 0.0, 0.5, 0.4628], ["Ga", 0.1667, 0.8333, 0.4628], ["Ga", 0.0, 0.0, 0.4628], ["Ga", 0.1667, 0.3333, 0.4628], ["Ga", 0.3333, 0.6667, 0.4628], ["Ga", 0.3333, 0.1667, 0.4628], ["Ga", 0.5, 0.5, 0.4628], ["Ga", 0.6667, 0.8333, 0.4628], ["Ga", 0.5, 0.0, 0.4628], ["Ga", 0.6667, 0.3333, 0.4628], ["Ga", 0.8333, 0.6667, 0.4628], ["Ga", 0.8333, 0.1667, 0.4628], ["N", 0.1667, 0.6667, 0.4499], ["N", 0.3333, 1.0, 0.4499], ["N", 0.1667, 0.1667, 0.4499], ["N", 0.3333, 0.5, 0.4499], ["N", 0.5, 0.8333, 0.4499], ["N", 0.5, 0.3333, 0.4499], ["N", 0.6667, 0.6667, 0.4499], ["N", 0.8333, 1.0, 0.4499], ["N", 0.6667, 0.1667, 0.4499], ["N", 0.8333, 0.5, 0.4499], ["N", 0.0, 0.8333, 0.4499], ["N", 1.0, 0.3333, 0.4499], ["Ga", 0.1667, 0.6667, 0.4103], ["Ga", 0.3333, 1.0, 0.4103], ["Ga", 0.1667, 0.1667, 0.4103], ["Ga", 0.3333, 0.5, 0.4103], ["Ga", 0.5, 0.8333, 0.4103], ["Ga", 0.5, 0.3333, 0.4103], ["Ga", 0.6667, 0.6667, 0.4103], ["Ga", 0.8333, 1.0, 0.4103], ["Ga", 0.6667, 0.1667, 0.4103], ["Ga", 0.8333, 0.5, 0.4103], ["Ga", 0.0, 0.8333, 0.4103], ["Ga", 1.0, 0.3333, 0.4103], ["N", 0.0, 0.5, 0.3973], ["N", 0.1667, 0.8333, 0.3973], ["N", 0.0, 0.0, 0.3973], ["N", 0.1667, 0.3333, 0.3973], ["N", 0.3333, 0.6667, 0.3973], ["N", 0.3333, 0.1667, 0.3973], ["N", 0.5, 0.5, 0.3973], ["N", 0.6667, 0.8333, 0.3973], ["N", 0.5, 0.0, 0.3973], ["N", 0.6667, 0.3333, 0.3973], ["N", 0.8333, 0.6667, 0.3973], ["N", 0.8333, 0.1667, 0.3973], ["Ga", 0.0, 0.5, 0.3577], ["Ga", 0.1667, 0.8333, 0.3577], ["Ga", 0.0, 0.0, 0.3577], ["Ga", 0.1667, 0.3333, 0.3577], ["Ga", 0.3333, 0.6667, 0.3577], ["Ga", 0.3333, 0.1667, 0.3577], ["Ga", 0.5, 0.5, 0.3577], ["Ga", 0.6667, 0.8333, 0.3577], ["Ga", 0.5, 0.0, 0.3577], ["Ga", 0.6667, 0.3333, 0.3577], ["Ga", 0.8333, 0.6667, 0.3577], ["Ga", 0.8333, 0.1667, 0.3577], ["N", 0.1667, 0.6667, 0.3447], ["N", 0.3333, 1.0, 0.3447], ["N", 0.1667, 0.1667, 0.3447], ["N", 0.3333, 0.5, 0.3447], ["N", 0.5, 0.8333, 0.3447], ["N", 0.5, 0.3333, 0.3447], ["N", 0.6667, 0.6667, 0.3447], ["N", 0.8333, 1.0, 0.3447], ["N", 0.6667, 0.1667, 0.3447], ["N", 0.8333, 0.5, 0.3447], ["N", 0.0, 0.8333, 0.3447], ["N", 1.0, 0.3333, 0.3447], ["H", 0.3333, 1.0, 0.3241], ["H", 0.1667, 0.1667, 0.3241], ["H", 0.3333, 0.5, 0.3241], ["H", 0.5, 0.8333, 0.3241], ["H", 0.6667, 0.6667, 0.3241], ["H", 0.6667, 0.1667, 0.3241], ["H", 0.8333, 0.5, 0.3241], ["H", 0.0, 0.8333, 0.3241], ["H", 1.0, 0.3333, 0.3241], ["Ga", 0.9988, 0.4955, 0.9985], ["Ga", 0.1653, 0.8293, 0.999], ["Ga", 0.9923, 0.9982, 0.9998], ["Ga", 0.172, 0.3331, 1.0], ["Ga", 0.3248, 0.6593, 0.0007], ["Ga", 0.3294, 0.1649, 0.9994], ["Ga", 0.5043, 0.5026, 0.9971], ["Ga", 0.662, 0.8294, 0.0071], ["Ga", 0.4961, 0.9976, 0.9985], ["Ga", 0.6679, 0.3378, 0.9988], ["Ga", 0.8372, 0.6682, 0.9949], ["Ga", 0.8312, 0.1695, 0.0088], ["N", 0.1603, 0.6619, 0.0135], ["N", 0.3324, 0.9981, 0.0128], ["N", 0.1618, 0.1622, 0.0132], ["N", 0.3375, 0.4994, 0.0132], ["N", 0.4954, 0.8312, 0.0128], ["N", 0.4993, 0.3344, 0.012], ["N", 0.6716, 0.6673, 0.0123], ["N", 0.8275, 0.9991, 0.0148], ["N", 0.6622, 0.1664, 0.0129], ["N", 0.8342, 0.5023, 0.0119], ["N", 0.9981, 0.8333, 0.0117], ["N", 0.003, 0.3317, 0.014], ["Ga", 0.1651, 0.6663, 0.0524], ["Ga", 0.3322, 0.9996, 0.0519], ["Ga", 0.1667, 0.1662, 0.0522], ["Ga", 0.3348, 0.4999, 0.0522], ["Ga", 0.4972, 0.8332, 0.053], ["Ga", 0.4994, 0.3336, 0.0515], ["Ga", 0.6678, 0.6635, 0.0524], ["Ga", 0.8345, 0.9995, 0.0545], ["Ga", 0.6629, 0.1669, 0.0531], ["Ga", 0.8339, 0.5013, 0.0513], ["Ga", 0.9996, 0.8321, 0.0513], ["Ga", 0.0037, 0.3365, 0.0534], ["N", 0.0, 0.5, 0.0655], ["N", 0.1667, 0.8333, 0.0655], ["N", 0.0, 0.0, 0.0655], ["N", 0.1667, 0.3333, 0.0655], ["N", 0.3333, 0.6667, 0.0655], ["N", 0.3333, 0.1667, 0.0655], ["N", 0.5, 0.5, 0.0655], ["N", 0.6667, 0.8333, 0.0655], ["N", 0.5, 0.0, 0.0655], ["N", 0.6667, 0.3333, 0.0655], ["N", 0.8333, 0.6667, 0.0655], ["N", 0.8333, 0.1667, 0.0655], ["Ga", 0.0, 0.5, 0.1052], ["Ga", 0.1667, 0.8333, 0.1052], ["Ga", 0.0, 0.0, 0.1052], ["Ga", 0.1667, 0.3333, 0.1052], ["Ga", 0.3333, 0.6667, 0.1052], ["Ga", 0.3333, 0.1667, 0.1052], ["Ga", 0.5, 0.5, 0.1052], ["Ga", 0.6667, 0.8333, 0.1052], ["Ga", 0.5, 0.0, 0.1052], ["Ga", 0.6667, 0.3333, 0.1052], ["Ga", 0.8333, 0.6667, 0.1052], ["Ga", 0.8333, 0.1667, 0.1052], ["N", 0.1667, 0.6667, 0.1181], ["N", 0.3333, 1.0, 0.1181], ["N", 0.1667, 0.1667, 0.1181], ["N", 0.3333, 0.5, 0.1181], ["N", 0.5, 0.8333, 0.1181], ["N", 0.5, 0.3333, 0.1181], ["N", 0.6667, 0.6667, 0.1181], ["N", 0.8333, 1.0, 0.1181], ["N", 0.6667, 0.1667, 0.1181], ["N", 0.8333, 0.5, 0.1181], ["N", 0.0, 0.8333, 0.1181], ["N", 1.0, 0.3333, 0.1181], ["Ga", 0.1667, 0.6667, 0.1577], ["Ga", 0.3333, 1.0, 0.1577], ["Ga", 0.1667, 0.1667, 0.1577], ["Ga", 0.3333, 0.5, 0.1577], ["Ga", 0.5, 0.8333, 0.1577], ["Ga", 0.5, 0.3333, 0.1577], ["Ga", 0.6667, 0.6667, 0.1577], ["Ga", 0.8333, 1.0, 0.1577], ["Ga", 0.6667, 0.1667, 0.1577], ["Ga", 0.8333, 0.5, 0.1577], ["Ga", 0.0, 0.8333, 0.1577], ["Ga", 1.0, 0.3333, 0.1577], ["N", 0.0, 0.5, 0.1707], ["N", 0.1667, 0.8333, 0.1707], ["N", 0.0, 0.0, 0.1707], ["N", 0.1667, 0.3333, 0.1707], ["N", 0.3333, 0.6667, 0.1707], ["N", 0.3333, 0.1667, 0.1707], ["N", 0.5, 0.5, 0.1707], ["N", 0.6667, 0.8333, 0.1707], ["N", 0.5, 0.0, 0.1707], ["N", 0.6667, 0.3333, 0.1707], ["N", 0.8333, 0.6667, 0.1707], ["N", 0.8333, 0.1667, 0.1707], ["Ga", 0.0, 0.5, 0.2103], ["Ga", 0.1667, 0.8333, 0.2103], ["Ga", 0.0, 0.0, 0.2103], ["Ga", 0.1667, 0.3333, 0.2103], ["Ga", 0.3333, 0.6667, 0.2103], ["Ga", 0.3333, 0.1667, 0.2103], ["Ga", 0.5, 0.5, 0.2103], ["Ga", 0.6667, 0.8333, 0.2103], ["Ga", 0.5, 0.0, 0.2103], ["Ga", 0.6667, 0.3333, 0.2103], ["Ga", 0.8333, 0.6667, 0.2103], ["Ga", 0.8333, 0.1667, 0.2103], ["N", 0.1667, 0.6667, 0.2233], ["N", 0.3333, 1.0, 0.2233], ["N", 0.1667, 0.1667, 0.2233], ["N", 0.3333, 0.5, 0.2233], ["N", 0.5, 0.8333, 0.2233], ["N", 0.5, 0.3333, 0.2233], ["N", 0.6667, 0.6667, 0.2233], ["N", 0.8333, 1.0, 0.2233], ["N", 0.6667, 0.1667, 0.2233], ["N", 0.8333, 0.5, 0.2233], ["N", 0.0, 0.8333, 0.2233], ["N", 1.0, 0.3333, 0.2233], ["H", 0.3333, 1.0, 0.2439], ["H", 0.1667, 0.1667, 0.2439], ["H", 0.3333, 0.5, 0.2439], ["H", 0.5, 0.8333, 0.2439], ["H", 0.6667, 0.6667, 0.2439], ["H", 0.6667, 0.1667, 0.2439], ["H", 0.8333, 0.5, 0.2439], ["H", 0.0, 0.8333, 0.2439], ["H", 1.0, 0.3333, 0.2439], ["O", 0.3192, 0.1559, 0.9627], ["Y", 0.1839, 0.0921, 0.625], ["O", 0.9699, 0.4375, 0.9635], ["O", 0.0658, 0.0414, 0.7259], ["O", 0.5587, 0.6808, 0.7885], ["O", 0.406, 0.2387, 0.8508], ["O", 0.1782, 0.3345, 0.9634], ["La", 0.8494, 0.469, 0.8229], ["La", 0.7413, 0.2886, 0.7575], ["O", 0.1302, 0.8626, 0.7659], ["Y", 0.9562, 0.0244, 0.8797], ["Y", 0.3608, 0.0315, 0.7552], ["La", 0.9149, 0.1359, 0.813], ["O", 0.9407, 0.9939, 0.9643], ["O", 0.7837, 0.0059, 0.9089], ["O", 0.091, 0.1507, 0.9111], ["O", 0.9543, 0.3946, 0.733], ["O", 0.3434, 0.73, 0.6033], ["O", 0.2481, 0.502, 0.7502], ["O", 0.6777, 0.3276, 0.6057], ["O", 0.8545, 0.1264, 0.7645], ["La", 0.3134, 0.5872, 0.7057], ["O", 0.5945, 0.2351, 0.9011], ["Y", 0.9407, 0.8576, 0.7491], ["O", 0.4992, 0.9953, 0.9615], ["O", 0.5261, 0.5389, 0.9609], ["O", 0.3574, 0.0542, 0.7111], ["Y", 0.3269, 0.8078, 0.9371], ["La", 0.4833, 0.6782, 0.6312], ["O", 0.2258, 0.688, 0.898], ["La", 0.7089, 0.6424, 0.6968], ["O", 0.2761, 0.729, 0.7968], ["Y", 0.1661, 0.7035, 0.6299], ["O", 0.0198, 0.0213, 0.8381], ["O", 0.0472, 0.3894, 0.818], ["O", 0.7164, 0.4241, 0.7148], ["O", 0.9071, 0.1827, 0.8612], ["La", 0.8505, 0.4769, 0.9333], ["Y", 0.5058, 0.3458, 0.6259], ["La", 0.4603, 0.936, 0.8135], ["La", 0.733, 0.7428, 0.8233], ["O", 0.8327, 0.6431, 0.6053], ["O", 0.1752, 0.3008, 0.6093], ["O", 0.3499, 0.2243, 0.6561], ["O", 0.9344, 0.7226, 0.7149], ["O", 0.9089, 0.3213, 0.9106], ["O", 0.8391, 0.6669, 0.9579], ["Y", 0.3996, 0.0733, 0.874], ["Y", 0.4802, 0.2763, 0.8077], ["O", 0.475, 0.4873, 0.7119], ["O", 0.5089, 0.2644, 0.7582], ["La", 0.7195, 0.7731, 0.9261], ["O", 0.3156, 0.4613, 0.8975], ["O", 0.6539, 0.4525, 0.6591], ["O", 0.2623, 0.5984, 0.6559], ["La", 0.4503, 0.7441, 0.8788], ["Y", 0.4917, 0.1656, 0.9405], ["La", 0.5314, 0.5048, 0.7578], ["Y", 0.3452, 0.5105, 0.94], ["O", 0.3697, 0.5675, 0.8467], ["O", 0.495, 0.5108, 0.6048], ["O", 0.9142, 0.3839, 0.6632], ["O", 0.2988, 0.6459, 0.9649], ["Y", 0.9392, 0.5182, 0.6993], ["O", 0.1665, 0.6774, 0.7134], ["O", 0.8749, 0.5136, 0.7772], ["La", 0.0969, 0.4191, 0.8717], ["O", 0.9524, 0.844, 0.9025], ["O", 0.3161, 0.9918, 0.9146], ["O", 0.6579, 0.7501, 0.6628], ["O", 0.9833, 0.0058, 0.6034], ["O", 0.5227, 0.978, 0.7651], ["La", 0.4819, 0.4539, 0.8674], ["O", 0.0241, 0.5118, 0.6079], ["O", 0.3706, 0.1657, 0.6011], ["O", 0.3651, 0.3709, 0.7892], ["La", 0.0925, 0.3575, 0.6501], ["O", 0.67, 0.2485, 0.8076], ["Y", 0.7339, 0.1488, 0.8865], ["O", 0.8901, 0.8928, 0.79], ["La", 0.0652, 0.2591, 0.7359], ["O", 0.1648, 0.8725, 0.6069], ["O", 0.6349, 0.4961, 0.8275], ["O", 0.7076, 0.7628, 0.7382], ["La", 0.1161, 0.9766, 0.938], ["O", 0.9469, 0.721, 0.8315], ["La", 0.063, 0.7439, 0.8741], ["Y", 0.1098, 0.9173, 0.8123], ["O", 0.1682, 0.8227, 0.9623], ["O", 0.2413, 0.9048, 0.8485], ["La", 0.854, 0.8224, 0.6326], ["O", 0.1548, 0.3656, 0.6944], ["O", 0.6471, 0.6972, 0.8807], ["O", 0.3392, 0.0536, 0.8], ["O", 0.4928, 0.7446, 0.9243], ["La", 0.1317, 0.9112, 0.694], ["La", 0.2913, 0.5259, 0.8019], ["La", 0.4858, 0.284, 0.6965], ["O", 0.9519, 0.508, 0.8681], ["La", 0.1057, 0.6321, 0.76], ["O", 0.6713, 0.8381, 0.6053], ["La", 0.9679, 0.2054, 0.9412], ["Y", 0.8357, 0.4804, 0.6342], ["O", 0.9931, 0.6736, 0.6581], ["Y", 0.6735, 0.8983, 0.7683], ["O", 0.5363, 0.9885, 0.8656], ["O", 0.6842, 0.9423, 0.8142], ["O", 0.6699, 0.3293, 0.9619], ["O", 0.0466, 0.9753, 0.6583]]}, "definitions": "The barrier for holes is the channel's valence edge less the insulator's, and that for electrons is the insulator's conduction edge less the channel's. By our own rule, the glass's valence edge passes over one filled level for every 20 anions, which in oxides usually puts it 0.2 to 0.7 eV under the highest, and with nitrogen can put it further. Its conduction edge passes over up to as many empty levels that are spread over fewer than ten atoms.", "run_times": ["r²SCAN and HSE06 on the channel's crystal (4 atoms): 11 s on 16 vCPUs (Intel Xeon).", "melt, quench and vibrations of the glass with PET-MAD, 6 runs (95 atoms): 1,026 to 1,241 s each on 4 vCPUs (AMD EPYC, Intel Xeon).", "r²SCAN relaxation of the glass in the DFT code, 6 runs (95 atoms): 117 to 526 s each on 16 vCPUs (AMD EPYC).", "levels of the glass in the DFT code, once with HSE06 and twice with dielectric-dependent PBE0, 6 runs (95 atoms): 269 to 451 s each on 16 vCPUs (AMD EPYC).", "melt and quench of the insulator on the channel with PET-MAD, 10 runs (277 atoms): 645 to 2,089 s each on 16 vCPUs (AMD EPYC, Intel Xeon).", "r²SCAN relaxation of the stack in the DFT code, 10 runs (367 atoms): 422 to 1,436 s each on 16 vCPUs (AMD EPYC, Intel Xeon)."]}